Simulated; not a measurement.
{"step": "Zr(CH3O)(MeCp)2(CH3)* → Zr(MeCp)2(CH3)* + CH3O*", "abbreviations": {"MeCp": "methylcyclopentadienyl, C6H7"}, "face": "D0₂₃-ZrAl₃(110)", "about": "Part of a network of reactions for the thermal atomic layer deposition of ZrAl3 on itself. The slab was cut from the crystal at rev-vdW-DF2's lattice (a = 4.007, c = 17.296 Å), and is 8.6 Å thick, with its lowest 57% of atoms held and Al outermost. In rev-vdW-DF2 it had the lowest surface energy of 26 endings of 5 low-index faces that aren't polar, each in its smallest cell, at chemical potentials midway between those of the film's equilibria with its two neighbouring solids. In rev-vdW-DF2's tests of this slab with Cl, CO and an adatom, a finer k-mesh than the energies' moved an energy of adsorption by up to 0.03 eV (1.9%), a wider cell (where the site was the same) by 0.01 eV (0.7%), and more held layers by 0.05 eV (3.6%), where the percentages are of those energies' mean size. The film is taken to be this form of the crystal, though it may grow in another, or be amorphous.", "method": "Plane-wave PAW DFT in our DFT code. rev-vdW-DF2 made the structures and vibrations, from starts that learned potentials proposed, and r²SCAN+rVV10, optB88-vdW and RPBE are single points on those structures. optB88-vdW is close kin to rev-vdW-DF2, so their agreement shows little, and RPBE has no dispersion, so it binds large fragments too weakly. A star marks what is adsorbed. Each fragment is alone in its cell on a clean face, where a film that grows is crowded and rough. Energies are electronic, with no zero-point energy unless they say so. The slab is Al110Zr30, with its lowest 80 atoms held, in a cell of 2.45 nm² by 30 Å, with a dipole correction. Its k-mesh is 2×2 shifted for structures and 2×2 shifted for energies, which are extrapolated from a Gaussian smearing of 0.2 eV. Each energy had a search for lower electronic states. rev-vdW-DF2's also tested for a magnet, and the other methods have spin only where it found one. Wavenumbers are with the slab held still, so by the reduced mass the stretch of a bond to one of its atoms is too low, by up to about half where that atom is much the lighter. Reactants and products are each at their lowest found, and apart, from runs that aren't among those timed here. For a metal complex that any cycle doses, a whole silane, H2, O2, O3 and N2O, that is only among the forms in which it lands from the gas. Free molecules and solids were relaxed in rev-vdW-DF2 too, in cells and meshes of their own, and each method has one cutoff for them and the slab. Atoms count as bonded within 1.22 times the sum of their covalent radii plus 0.1 Å, and hollows of different stacking aren't told apart.", "search": "The learned potential PET-MAD began 18 scans and 40 guesses with the bonds half made, and refined the lowest, which it also tried at 24 other places. Another learned potential climbed from 32 copies of the lowest tops. DFT tried 3 of the lowest paths, and a lower one may exist. Moves between sites and conformers are taken to be faster than the step. One calculator jumped between all these structures, which is the likely cause of any warning on its trajectory's energy.", "known_errors": ["Against 15 barriers of small molecules on Ru, Rh, Ir and NiAl, derived from measurements (three are those of functionals that match molecular beams, one of them RPBE), the mean absolute error was 0.41 eV (46% of the mean size) in rev-vdW-DF2, 0.50 (55%) in r²SCAN+rVV10, 0.35 (39%) in optB88-vdW and 0.16 (18%) in RPBE. On average rev-vdW-DF2 put the 7 from the gas 0.56 eV (77%) too low, the 5 splittings on the surface 0.29 eV (31%) too low and the 3 recombinations 0.28 eV (22%) too high. In rev-vdW-DF2, 29 differences between them of over 0.2 eV (0.87 on average) were 58% off, and 86% had the right sign. So rev-vdW-DF2 missed our pass mark (0.2 eV and 25%, with differences under 50% off and 85% right in sign). RPBE met it. Trends between faces are barely tested. No measured case had a halogen, a precursor or a large ligand, or was on Mo or a silicide.", "In all 26 whole reactions that were checked against tabulated enthalpies (of metal halides, carbonyls and RuO₄), all four methods put the way from the gaseous precursor to the film too far uphill, by a mean 1.6 to 1.9 eV a molecule (47% to 57% of the mean size). Their spread doesn't show this error, and how it's shared among the steps is unknown.", "A random 162 steps were searched again on PET-MAD alone, about three times as hard and from another seed. In rev-vdW-DF2 its top was over 0.1 eV lower (about 14% of a typical barrier) in 24, and that much higher in 11. Only 10 of the lower ones were converged saddles that lead to the products, and those were at most 0.5 eV lower.", "As a test of the program alone, VASP made r²SCAN+rVV10 single points on the same structures for 1099 steps of smaller fragments without spin. Its barriers differed from our DFT code's by a mean 0.004 eV (0.6% of their mean size), and by at most 0.03."], "outcome": "The top is a saddle that was converged on DFT's forces, with a negative curvature along its mode. DFT relaxations from its two sides gave the structures before and after it. Those could stop at 0.05 eV/Å, so either may be a shelf and no true minimum.", "top_above_the_reactants_eV": {"rev-vdW-DF2": 0.91, "r²SCAN+rVV10": 0.81, "optB88-vdW": 0.95, "RPBE": 0.73, "range": "0.22 eV, 26% of their mean size (0.14 eV without RPBE)"}, "top_above_the_free_molecule_eV": {"rev-vdW-DF2": -0.4, "r²SCAN+rVV10": -0.61, "optB88-vdW": -0.52, "RPBE": 0.95, "range": "1.56 eV, 252% of their mean size (0.21 eV without RPBE)", "signs": "differ, but only by RPBE's"}, "reaction_energy_eV": {"rev-vdW-DF2": -0.62, "r²SCAN+rVV10": -0.59, "optB88-vdW": -0.52, "RPBE": -0.53, "range": "0.10 eV, 18% of their mean size (0.10 eV without RPBE)", "signs": "agree"}, "rates": {"about": "By transition-state theory, at kT/h over the highest in free energy of the top and the two sides, with no tunnelling, diffusion or count of equivalent paths. Where two fragments meet, a constant is per site, and is to be multiplied by both coverages. The adsorbate's atoms vibrate harmonically on a rigid slab, with imaginary modes and those under 50 cm⁻¹ raised to that, which understates the entropy of what is loosely bound.", "°C": [200, 300, 400], "forward": {"rev-vdW-DF2_zero_point_change_to_the_top_eV": -0.03, "rev-vdW-DF2_prefactor_over_the_top_at_300_°C_per_s": "2.4e+12", "log10_rate_constant_per_s": {"rev-vdW-DF2": [3.0, 4.6, 5.8], "r²SCAN+rVV10": [4.1, 5.5, 6.6], "optB88-vdW": [2.5, 4.3, 5.5], "RPBE": [4.9, 6.2, 7.2], "range": [2.4, 1.9, 1.7], "range_without_RPBE": [1.6, 1.2, 1.1]}}, "backward": {"rev-vdW-DF2_zero_point_change_to_the_top_eV": -0.01, "rev-vdW-DF2_prefactor_over_the_top_at_300_°C_per_s": "1.8e+12", "log10_rate_constant_per_s": {"rev-vdW-DF2": [-3.9, -1.1, 0.9], "r²SCAN+rVV10": [-2.5, 0.1, 1.9], "optB88-vdW": [-3.3, -0.5, 1.4], "RPBE": [-1.1, 1.3, 2.9], "range": [2.8, 2.4, 2.0], "range_without_RPBE": [1.4, 1.2, 1.0]}}, "from_the_gas": {"about": "Of an ideal gas that is trapped at every collision, and then either leaves or takes this step, on 15 sites a nm².", "collisions_per_site_and_s_at_10_Pa": [4700.0, 4300.0, 3900.0], "log10_chance_per_collision": {"rev-vdW-DF2": [-4.0, -4.6, -4.9], "r²SCAN+rVV10": [-1.7, -2.7, -3.3], "optB88-vdW": [-2.7, -3.5, -4.0], "RPBE": [-18.3, -16.4, -15.0], "range": [16.6, 13.7, 11.7], "range_without_RPBE": [2.3, 1.9, 1.6]}}}, "in_rev-vdW-DF2": {"apart": {"Zr(CH3O)(MeCp)2(CH3)*": "O to 1 Al", "Zr(MeCp)2(CH3)*": "Zr to 2 Al; C to 1 Al", "CH3O*": "O to 2 Al"}, "along_the_path": {"before": {"eV_against_the_top_on_the_structures_mesh": -0.62, "parting_Zr1–O36_Å": 2.2, "bonded": "C to 1 Al; O to 1 Al"}, "top": {"eV_against_the_top_on_the_structures_mesh": 0.0, "parting_Zr1–O36_Å": 3.3, "bonded": "C to 1 Al; O to 2 Al"}, "after": {"eV_against_the_top_on_the_structures_mesh": -0.11, "parting_Zr1–O36_Å": 4.48, "bonded": "C to 1 Al; O to 2 Al"}}, "at_the_top": {"bonds_to_the_slab_Å": {"C2–Al(s)": [2.1], "O36–Al(s)": [1.97, 1.99]}, "own_bonds_Å": {"Zr1–C2": 2.52, "Zr1–C10": 2.57, "C6–C10": 1.5, "Zr1–C11": 2.47, "C10–C11": 1.43, "Zr1–C13": 2.44, "C11–C13": 1.43, "Zr1–C15": 2.46, "C13–C15": 1.42, "Zr1–C17": 2.53, "C10–C17": 1.42, "C15–C17": 1.43, "Zr1–C23": 2.49, "C19–C23": 1.5, "Zr1–C24": 2.52, "C23–C24": 1.43, "Zr1–C26": 2.53, "C24–C26": 1.42, "Zr1–C28": 2.46, "C26–C28": 1.42, "Zr1–C30": 2.44, "C23–C30": 1.43, "C28–C30": 1.43, "C32–O36": 1.46}, "bader_charge_e": -1.07, "bader_charges_e": {"Zr1": 1.72, "C2": -0.74, "C6": 0.03, "C10": -0.1, "C11": -0.18, "C13": -0.16, "C15": -0.18, "C17": -0.17, "C19": 0.04, "C23": -0.14, "C24": -0.17, "C26": -0.13, "C28": -0.17, "C30": -0.17, "C32": 0.4, "O36": -1.44}, "work_function_eV": {"clean": 4.21, "with_it": 3.33}, "moment_of_the_cell_μB": 1.0, "largest_move_of_a_slab_atom_Å": 0.23, "wavenumbers_cm-1": "48i 36 53 57 62 68 69 77 115 141 149 154 160 168 181 185 195 209 253 254 269 278 287 312 318 327 330 341 345 367 448 587 596 596 606 621 627 663 754 761 763 780 810 823 832 835 843 850 866 898 912 920 924 961 965 1012 1012 1015 1022 1033 1047 1054 1057 1117 1137 1219 1220 1223 1229 1332 1338 1344 1347 1365 1366 1373 1377 1384 1396 1404 1422 1427 1432 1438 1448 1451 1472 1477 2868 2912 2928 2929 2979 2982 2990 2997 3002 3008 3029 3066 3085 3087 3108 3127 3134 3141 3147 3163", "structure_Å": "Zr1 0.00 0.00 3.79; C2 -0.05 -1.59 1.84; H3 -0.62 -0.67 1.58; H4 1.03 -1.46 1.92; H5 -0.53 -2.23 2.59; C6 2.70 -2.46 3.55; H7 3.02 -2.23 2.52; H8 1.93 -3.25 3.50; H9 3.57 -2.88 4.08; C10 2.20 -1.24 4.26; C11 1.39 -1.22 5.43; H12 1.01 -2.10 5.95; C13 1.28 0.14 5.87; H14 0.79 0.47 6.78; C15 1.96 0.96 4.93; H16 2.09 2.04 5.00; C17 2.52 0.10 3.94; H18 3.11 0.41 3.08; C19 -1.60 3.18 4.34; H20 -0.79 3.50 5.01; H21 -1.41 3.60 3.34; H22 -2.53 3.65 4.71; C23 -1.76 1.69 4.30; C24 -2.26 0.93 3.20; H25 -2.45 1.32 2.20; C26 -2.49 -0.40 3.62; H27 -2.86 -1.21 3.00; C28 -2.09 -0.51 4.98; H29 -2.17 -1.40 5.61; C30 -1.66 0.79 5.40; H31 -1.37 1.07 6.41; C32 1.47 3.03 2.20; H33 2.48 2.69 2.49; H34 0.85 3.16 3.10; H35 1.56 3.99 1.67; O36 0.85 2.03 1.34; Al(s) -0.22 -2.37 -0.10; Al(s) 2.05 1.24 -0.01; Al(s) -0.45 2.77 0.01"}}, "notes": ["Zr(CH3O)(MeCp)2(CH3)* is taken as it lands from the gas, with no full bond from its Zr to the slab. A form with one may be much lower, and may be the one in which it lands on another face.", "Whatever has over nine atoms other than H is in a wider cell than the rest. Each energy is taken against its own cell's clean slab.", "In RPBE the reactant lies above the free molecule at this structure, so that method's rates here mean little."], "run_times": ["a search for a fragment's poses with the learned potential PET-MAD (176 atoms): 2,183 s on 16 vCPUs (Intel Xeon).", "a search for a step's saddles with the learned potential PET-MAD (176 atoms): 3,634 s on 16 vCPUs (AMD EPYC).", "rev-vdW-DF2 search for a saddle and its ends in our DFT code, with the learned potential PET-MAD choosing the steps (176 atoms): 3,991 s on 16 vCPUs (AMD EPYC).", "rev-vdW-DF2 relaxation of a slab in our DFT code (140 atoms): 65 s on 16 vCPUs (AMD EPYC).", "rev-vdW-DF2 single point on a slab in our DFT code, with a search for lower electronic states, 3 runs (140 to 176 atoms): 97 to 773 s each on 16 vCPUs (Intel Xeon).", "r²SCAN+rVV10 single point on a slab in our DFT code, with a search for lower electronic states, 2 runs (140 to 176 atoms): 175 to 1,609 s each on 16 vCPUs (AMD EPYC, Intel Xeon).", "optB88-vdW single point on a slab in our DFT code, with a search for lower electronic states, 2 runs (140 to 176 atoms): 56 to 298 s each on 16 vCPUs (AMD EPYC).", "RPBE single point on a slab in our DFT code, with a search for lower electronic states, 2 runs (140 to 176 atoms): 41 to 238 s each on 16 vCPUs (AMD EPYC).", "searches for saddles and their ends with a learned potential, and not DFT (176 atoms): 13 s on one shared H100.", "rev-vdW-DF2 force constants of an adsorbate by finite differences in our DFT code, 6 runs (176 atoms): 3,072 to 7,221 s each on 16 vCPUs (AMD EPYC, Intel Xeon)."]}